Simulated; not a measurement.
{"formula": "RbVO2(HPO4)", "space_group": "Pbca", "property": "electric field gradients and quadrupole couplings", "method": {"name": "r²SCAN", "program": "dft", "known_error": "In our tests on 74 crystals, 83 quadrupole couplings of various elements lay typically 10% from the measured ones, and within 25% four times in five, though small ones can be far off."}, "notes": ["The gradients are for atoms at rest. Vzz is the tensor's principal value of largest size. A coupling is the size of eQVzz/h, for the isotope's tabulated quadrupole moment Q (Stone, IAEA, INDC(NDS)-0833, 2021). A site's number counts its element's sites in the structure's order.", "Our tests had no ²H. Where water or a CH₃, NH₃ or NH₄ group turns, a measured coupling is an average, and can be far smaller.", "The remaining notes are on the crystal's structure and ground state.", "In a chromate or an alkali metal's vanadate, the gap in r²SCAN can be too wide, as four were by 15 to 23% in our tests."], "caution": "Some of these results are doubtful; see the notes after them.", "structure": {"cell": {"a": 6.739, "b": 9.41, "c": 17.537}, "sites": [["Rb", "8c", 0.2332, 0.1885, 0.1039], ["V", "8c", 0.0195, 0.5441, 0.7575], ["H", "8c", 0.2237, 0.1056, 0.4509], ["P", "8c", 0.2039, 0.1069, 0.9023], ["O", "8c", 0.0263, 0.1233, 0.2697], ["O", "8c", 0.0331, 0.0528, 0.8512], ["O", "8c", 0.1022, 0.6167, 0.8549], ["O", "8c", 0.1521, 0.2434, 0.9415], ["O", "8c", 0.2229, 0.0981, 0.7253], ["O", "8c", 0.2361, -0.006, 0.9669]], "relaxed_in": "r²SCAN", "starting_structure": "a calculated one from the Materials Project"}, "values": {"sites": {"Rb": {"Vzz_1e21_V_per_m2": 3.06, "asymmetry": 0.9, "isotope": "87Rb", "quadrupole_coupling_size_MHz": 9.87, "highest_NQR_line_MHz": 5.56}, "V": {"Vzz_1e21_V_per_m2": -5.97, "asymmetry": 0.41, "Vzz_axis": "towards a neighbouring O", "isotope": "51V", "quadrupole_coupling_size_MHz": 7.51, "highest_NQR_line_MHz": 1.58}, "H": {"Vzz_1e21_V_per_m2": 2.27, "asymmetry": 0.12, "isotope": "2H", "quadrupole_coupling_size_MHz": 0.157, "highest_NQR_line_MHz": 0.123}, "P": {"Vzz_1e21_V_per_m2": -3.4, "asymmetry": 0.17}, "O1": {"Vzz_1e21_V_per_m2": 1.85, "asymmetry": 0.98, "isotope": "17O", "quadrupole_coupling_size_MHz": 1.14, "highest_NQR_line_MHz": 0.304}, "O2": {"Vzz_1e21_V_per_m2": 9.68, "asymmetry": 0.27, "isotope": "17O", "quadrupole_coupling_size_MHz": 5.99, "highest_NQR_line_MHz": 1.77}, "O3": {"Vzz_1e21_V_per_m2": 9.4, "asymmetry": 0.37, "isotope": "17O", "quadrupole_coupling_size_MHz": 5.82, "highest_NQR_line_MHz": 1.7}, "O4": {"Vzz_1e21_V_per_m2": 8.76, "asymmetry": 0.16, "isotope": "17O", "quadrupole_coupling_size_MHz": 5.42, "highest_NQR_line_MHz": 1.62}, "O5": {"Vzz_1e21_V_per_m2": -4.69, "asymmetry": 0.51, "isotope": "17O", "quadrupole_coupling_size_MHz": 2.9, "highest_NQR_line_MHz": 0.833}, "O6": {"Vzz_1e21_V_per_m2": 11.2, "asymmetry": 0.76, "isotope": "17O", "quadrupole_coupling_size_MHz": 6.94, "highest_NQR_line_MHz": 1.91}}}, "ground_state": {"method": "r²SCAN", "program": "dft", "energy_above_hull_meV_per_atom": 0, "magnetic_order": "none"}, "notes_on_the_results": {"notes": ["By Löwdin's projections, V's d orbitals hold 3.21 electrons, and dxy + dx²−y² − (dxz + dyz)/2 − dz² is +0.03, with z along the axis of Vzz. These counts move charge from anions to cations, so they compare only between sites with like neighbours, and to about 0.03 electron. A positive imbalance makes Vzz more positive, but uneven p orbitals, which aren't counted, often outweigh it.", "Where the asymmetry is near 1, Vzz's sign and axis say little."]}, "run_times": {"this_property": ["r²SCAN single point with electric field gradients (80 atoms, 40 k-points): 24 s on 16 vCPUs (AMD EPYC).", "r²SCAN single point (80 atoms, 40 k-points): 1.7 min on 16 vCPUs (Intel Xeon).", "Together these used 34 vCPU-minutes."]}}